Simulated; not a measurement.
{"formula": "MgMnV2O6", "space_group": "C2/c", "property": "magnetic ground state among collinear orders", "method": {"name": "r²SCAN+U (U = 1.7 eV on Mn and 1 eV on V)", "program": "dft", "known_error": "On oxides and halides with a U in our tests, it told rightly whether a magnet has a net moment or is an antiferromagnet in 158 of 184, missed measured ordered moments by 0.3 μB on average, and gave an order to 10 of 11 that really have none. Its competing phases and elements may have used any of our builds. Put on one zero, their energies agreed within 0.13 meV per atom in nine of ten, but about one magnetic run in fifty ended in another state."}, "notes": ["The moments are spins alone, and a site's is that within a sphere whose radius is about 0.4 of its atom's shortest bond.", "In our tests on oxides, the gap in r²SCAN with a U missed measured ones by 0.5 eV on average, and was about as often too wide as too narrow."], "caution": "Some of these results are doubtful; see the notes after them.", "structure": {"cell": {"a": 9.797, "b": 8.998, "c": 5.291, "beta": 98.84}, "sites": [["Mg", "4e", 0, 0.2215, 0.25], ["Mn", "4e", 0, 0.591, 0.25], ["V", "8f", 0.1986, 0.0979, 0.7926], ["O", "8f", 0.1125, 0.2373, 0.6097], ["O", "8f", 0.1174, 0.4055, 0.1317], ["O", "8f", 0.1396, 0.0724, 0.1106]], "relaxed_in": "r²SCAN+U (U = 1.7 eV on Mn and 1 eV on V)", "starting_structure": "a calculated one from the Alexandria database"}, "values": {"magnetic_order": "ferromagnetic", "kind_of_order_is_decided_in_this_method": true, "net_moment_μB_per_formula_unit": 7.0, "magnetisation_T": 0.71, "site_moments_μB": {"Mn": 4.11, "V": 0.84}, "list_of_orders": [{"order": "parallel spins", "energy_meV_per_magnetic_atom": 0}, {"order": "spins opposed in all of the Mn–Mn pairs at 3.11 Å, none of the Mn–V pairs at 3.40 Å and half at 3.45 Å", "energy_meV_per_magnetic_atom": 5.5}, {"order": "spins opposed in none of the Mn–Mn pairs at 3.11 Å, half of the Mn–V pairs at 3.40 Å and none at 3.45 Å", "energy_meV_per_magnetic_atom": 8.4}, {"order": "Mn opposed to V (spins opposed in none of the Mn–Mn pairs at 3.11 Å, all of the Mn–V pairs at 3.40 Å and all at 3.45 Å) (0.7 μB on V)", "energy_meV_per_magnetic_atom": 32}]}, "ground_state": {"method": "r²SCAN+U", "program": "dft", "energy_above_hull_meV_per_atom": 67}, "notes_on_the_results": {"notes": ["By their coarse meshes of k-points, the list's energies can be several meV off.", "Another structure of this formula, one from the Materials Project in space group Cm, lies 12 meV per atom below the crystal.", "This is the lowest state found from 20 collinear starts. The list's distances and energies, per Mn or V atom, are from rougher runs with fewer k-points, on the structure relaxed from parallel spins. With the two compared states relaxed and with the full k-points, the best other state lies 4.3 meV per Mn or V atom higher. The list leaves out further states, from +10.4 up.", "The electrons with a U may settle in several states, and this is the lowest that a search found in this cell."]}}